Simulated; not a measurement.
{"formula": "KCaInCl6", "space_group": "P-31c", "property": "Bader charges", "method": {"name": "r²SCAN+rVV10, with Bader's analysis of the density", "program": "our DFT code", "known_error": "In our tests on over 100 crystals, our DFT code's and VASP's mean charges of an element differed by 0.01 e in the median, and by about 0.3 e at most, in perchlorates, where our DFT code's match a calculation with all the electrons."}, "notes": ["A Bader charge is not an oxidation state: in a salt it's usually smaller, and in an alloy it also counts how the atoms share the space.", "Our own script averages the atoms' charges, and gives any maximum of the density on a bond between two like atoms of a non-metal or metalloid to those atoms.", "The remaining notes are on the crystal's structure and ground state.", "The gap of a halide in r²SCAN+rVV10 is typically 25 to 35% too narrow, by our tests."], "values": {"mean_charges_e": {"K": 0.88, "Ca": 1.6, "In": 1.76, "Cl": -0.71}, "mean_basin_volumes_Å3": {"K": 21.6, "Ca": 13.2, "In": 13.6, "Cl": 35.0}}, "structure": {"cell": {"a": 6.865, "c": 12.956}, "sites": [["K", "2b", 0, 0, 0], ["Ca", "2c", "1/3", "2/3", 0.25], ["In", "2d", "2/3", "1/3", 0.25], ["Cl", "12i", 0.0219, 0.379, 0.6365]], "relaxed_in": "r²SCAN+rVV10", "starting_structure": "a calculated one from the Alexandria database"}, "ground_state": {"method": "r²SCAN+rVV10", "program": "our DFT code", "energy_above_hull_meV_per_atom": 9, "magnetic_order": "none"}, "notes_on_the_results": {"notes": ["The basins leave out 2% of the cell, where the density is under 0.001 electrons per bohr³."]}, "run_times": {"this_property": ["Our DFT code, r²SCAN+rVV10 single point with Bader charges (18 atoms, 75 k-points): 43 s on 4 vCPUs (Intel Xeon)."]}}